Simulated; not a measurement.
{"formula": "HgCdTe2", "space_group": "Pmn2_1", "property": "refractive index and optical absorption", "method": {"name": "r²SCAN+rVV10 by independent particles, moved to HSE06's gap, without excitons, local fields, phonons or spin–orbit coupling", "program": "dft", "known_error": "In our test on PbTe, whose gap spin–orbit coupling nearly closes, this method falsely made it a solar cell of 28% efficiency."}, "notes": ["The remaining notes are on the crystal's structure and ground state.", "The ground state's two gaps alone don't show whether spin–orbit coupling has inverted the bands.", "With spin–orbit coupling a gap in r²SCAN+rVV10 is usually too narrow, unless the bands are inverted, so it needn't be nearer the real one than the gap without."], "caution": "Some of these results are doubtful; see the notes after them.", "structure": {"cell": {"a": 4.604, "b": 7.965, "c": 7.568}, "sites": [["Hg", "2a", 0, 0.0829, 0], ["Cd", "2a", 0, 0.4177, 0.4997], ["Te", "2a", 0, 0.0841, 0.3739], ["Te", "2a", 0, 0.4173, 0.8729]], "relaxed_in": "r²SCAN+rVV10", "starting_structure": "a calculated one from the Alexandria database"}, "values": {"refractive_index_at_long_wavelengths": 3.02, "electronic_permittivity": 9.15, "refractive_index_at_589_nm": 3.21, "refractive_index_at_589_nm_by_polarisation": {"along a": 3.22, "along b": 3.19, "along c": 3.21}, "birefringence_at_long_wavelengths": 0.036, "birefringence_at_589_nm": 0.029, "abbe_number": null, "onset_of_direct_absorption_at_1_per_μm_eV": 0.79, "onset_above_band_gap_eV": 0.07, "onset_of_direct_absorption_at_10_per_μm_eV": 2.18, "direct_absorption_at_589_nm_per_μm": 9.4, "efficiency_of_an_ideal_solar_cell_0.5_μm_thick_by_direct_absorption_percent": 22.4}, "ground_state": {"method": "r²SCAN+rVV10", "program": "dft", "energy_above_hull_meV_per_atom": 9, "magnetic_order": "none"}, "notes_on_the_results": {"notes": ["Spin–orbit coupling takes much of HSE06's gap, so this spectrum, which lacks it, may be far from the real one.", "Every transition is moved up by 0.40 eV, which makes the least direct gap 0.72 eV, as in HSE06. That is also its band gap.", "The transition across r²SCAN+rVV10's least direct gap, at Γ, is allowed: its Kane energy 2|p|²/m is 7.12 eV, as a mean over polarisations (11 along a, 10 along b and 0.00 along c). That is summed over the 2 transitions within about 0.03 eV of the lowest. Another strong transition lies only 0.12 eV higher, and isn't counted.", "Some polarisation reaches 1 per μm at 0.75 eV, and at 0.86 eV all of them do, a spread of 0.12 eV. By axis, it is first reached at 0.75 eV along a, 0.77 eV along b and 0.86 eV along c.", "Up to 8 eV, the mean ε₂, smoothed, has peaks of 11 at 3.9 eV and 12 at 5.9 eV.", "Light of 589 nm lies above the direct gap, so the index there is the real part of a complex one, which we haven't tested and which can change fast with the wavelength. The mean index rises by 0.2868 from 656 to 486 nm, for an Abbe number of 7.7, which doesn't count, since the crystal absorbs at or near those wavelengths.", "Sunlight (AM1.5G) offers 59.8 mA/cm² above the band gap of 0.72 eV, of which a film 500 nm thick on a mirror, with no reflection at its front, absorbs 55.5. With only the radiative loss of a perfect absorber with that gap, a film's efficiency would be 22.4%. That is as uncertain as the absorption near the edge.", "The shift exceeds the gap that it corrects, so the strength of the absorption near the edge is uncertain. If p, d or f levels of Hg and Te form a band edge, spin–orbit coupling mixes them, which can shrink the spread between polarisations.", "Spin–orbit coupling, which is left out, narrows the least direct gap by 0.29 eV, and may move the onsets by as much. The absorption at 589 nm could then be much stronger. A solar cell's efficiency could be far from this one.", "Spin–orbit coupling may invert these bands, which would make this spectrum's edge false.", "The onsets share the error of HSE06's gap. In our tests on 27 semiconductors to which it gave under 1 eV, HSE06 missed the measured gap by 0.2 eV on average.", "The remaining notes are on the crystal's structure and ground state.", "In r²SCAN+rVV10, a gap as narrow as this crystal's is often half the real one, or less."]}, "run_times": {"this_property": ["HSE06 single point with band energies (8 atoms, 54 k-points, bands at 2 k-points): 25 s on 16 vCPUs (AMD EPYC).", "r²SCAN+rVV10 single point with independent-particle optics, 2 runs (8 atoms, 128 k-points): 34 s (1 k-point for the optics, 12 empty bands) and 12 min (48 empty bands) on 4 vCPUs (Intel Xeon).", "Together these used 58 vCPU-minutes."]}}